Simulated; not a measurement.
{"formula": "HfS2", "space_group": "P2_1/m", "property": "refractive index and optical absorption", "method": {"name": "r²SCAN by independent particles, moved to HSE06's gap, without excitons, local fields, phonons or spin–orbit coupling", "program": "dft", "known_error": "In our tests on 54 crystals with direct gaps over 1.2 eV, it missed the refractive index measured below the gap by 3% on average, while Abbe numbers were about a quarter too high, and absorption near the edge was often only half the measured."}, "notes": ["The onsets share the error of HSE06's gap. In our tests on 150 semiconductors to which it gave 1 to 4 eV, HSE06 missed the measured gap by 0.3 eV on average, and was up to about 1 eV too narrow in ionic ones.", "Coordinates of k are in the reciprocal axes of the conventional cell.", "The remaining notes are on the crystal's structure and ground state.", "The gap in r²SCAN is typically 20 to 30% too narrow, by our tests."], "structure": {"cell": {"a": 5.064, "b": 3.813, "c": 6.559, "beta": 107.84}, "sites": [["Hf", "2e", 0.1412, 0.25, 0.274], ["S", "2e", 0.7253, 0.25, 0.4321], ["S", "2e", 0.7335, 0.25, 0.9334]], "relaxed_in": "r²SCAN", "starting_structure": "a calculated one from the Alexandria database"}, "values": {"refractive_index_at_long_wavelengths": 2.89, "electronic_permittivity": 8.38, "refractive_index_at_589_nm": 3.23, "refractive_index_at_589_nm_by_polarisation": {"at 8° from a": 3.09, "along b": 3.13, "nearly perpendicular to the ab plane": 3.44}, "birefringence_at_long_wavelengths": 0.21, "birefringence_at_589_nm": 0.347, "abbe_number": null, "onset_of_direct_absorption_at_1_per_μm_eV": 2.44, "onset_above_band_gap_eV": 0.48, "onset_of_direct_absorption_at_10_per_μm_eV": 2.74, "direct_absorption_at_589_nm_per_μm": 0, "efficiency_of_an_ideal_solar_cell_0.5_μm_thick_by_direct_absorption_percent": 11.5}, "measured": ["Measured on HfS2 (P-3m1): electronic permittivity 6.2 (in the basal plane, infrared reflectivity).", "Measured on HfS2 (CdI2 type, P-3m1): electronic permittivity 5.3 (in the basal plane, 298 K, infrared reflectance).", "Measured on HfS2 (P-3m1): refractive index 2.49."], "ground_state": {"method": "r²SCAN", "program": "dft", "energy_above_hull_meV_per_atom": 80, "magnetic_order": "none"}, "notes_on_the_results": {"notes": ["Every transition is moved up by 0.53 eV, which makes the least direct gap 2.24 eV, as in HSE06. The band gap in HSE06 is 1.96 eV, and without phonons nothing is absorbed between the two.", "The transition across r²SCAN's least direct gap, at a point near k = (0.45, 0, −0.03), is weak: its Kane energy 2|p|²/m is 0.06 eV, as a mean over polarisations. The first transition at that point whose mean Kane energy is 1 eV or more lies 0.39 eV higher.", "Some polarisation reaches 1 per μm at 2.33 eV, and at 2.70 eV all of them do, a spread of 0.36 eV. The first polarisation lies nearly perpendicular to the ab plane and the last nearly perpendicular to the bc plane, 79° apart.", "Up to 9 eV, the mean ε₂, smoothed, has a peak of 11 at 5.7 eV.", "The mean index rises by 0.4856 from 656 to 486 nm, for an Abbe number of 4.6, which doesn't count, since the crystal absorbs at or near those wavelengths.", "Sunlight (AM1.5G) offers 15.4 mA/cm² above the band gap of 1.96 eV, of which a film 500 nm thick on a mirror, with no reflection at its front, absorbs 7.6 by direct transitions. With only the radiative loss of a perfect absorber with that gap, a film's efficiency would be 11.5%.", "The remaining notes are on the crystal's structure and ground state.", "The crystal lies 80 meV per atom above another structure of this formula, one from the Materials Project in space group P-3m1."]}, "run_times": {"this_property": ["HSE06 single point with band energies (6 atoms, 120 k-points, bands at 8 k-points): 21 s on 16 vCPUs (AMD EPYC).", "r²SCAN single point with independent-particle optics, 2 runs (6 atoms, 120 k-points): 8 s (1 k-point for the optics, 21 empty bands) and 3.2 min (34 empty bands) on 4 vCPUs (AMD EPYC).", "Together these used 19 vCPU-minutes."]}}